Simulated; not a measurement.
{"formula": "Zn2GaAl3", "space_group": "P6_3/mmc", "property": "electric field gradients and quadrupole couplings", "method": {"name": "r²SCAN", "program": "dft", "known_error": "In our tests on 74 crystals, 83 quadrupole couplings of various elements lay typically 10% from the measured ones, and within 25% four times in five, though small ones can be far off."}, "notes": ["The gradients are for atoms at rest. Vzz is the tensor's principal value of largest size. A coupling is the size of eQVzz/h, for the isotope's tabulated quadrupole moment Q (Stone, IAEA, INDC(NDS)-0833, 2021). A site's number counts its element's sites in the structure's order."], "caution": "Some of these results are doubtful; see the notes after them.", "values": {"sites": {"Zn": {"Vzz_1e21_V_per_m2": -2.23, "asymmetry": 0.0, "isotope": "67Zn", "quadrupole_coupling_size_MHz": 6.57, "highest_NQR_line_MHz": 1.97}, "Ga": {"Vzz_1e21_V_per_m2": -2.81, "asymmetry": 0.0, "isotope": "69Ga", "quadrupole_coupling_size_MHz": 11.6, "highest_NQR_line_MHz": 5.8}, "Al1": {"Vzz_1e21_V_per_m2": 0.31, "asymmetry": 0.0, "Vzz_axis": "along c", "isotope": "27Al", "quadrupole_coupling_size_MHz": 1.1, "highest_NQR_line_MHz": 0.329}, "Al2": {"Vzz_1e21_V_per_m2": 0.67, "asymmetry": 0.0, "Vzz_axis": "along c", "isotope": "27Al", "quadrupole_coupling_size_MHz": 2.38, "highest_NQR_line_MHz": 0.714}}}, "structure": {"cell": {"a": 2.832, "c": 26.969}, "sites": [["Zn", "4f", "1/3", "2/3", 0.0819], ["Ga", "2b", 0, 0, 0.25], ["Al", "2a", 0, 0, 0], ["Al", "4f", "1/3", "2/3", 0.6637]], "relaxed_in": "r²SCAN", "starting_structure": "a calculated one from the Alexandria database"}, "ground_state": {"method": "r²SCAN", "program": "dft", "energy_above_hull_meV_per_atom": 47, "magnetic_order": "none"}, "notes_on_the_results": {"notes": ["At Al1, a coarser mesh of k-points changes the gradient by 8%.", "By Löwdin's projections, Al1's p orbital along the axis of Vzz holds 1.07 electrons, and the two across it 0.77 each on average; Al2's p orbital along the axis of Vzz holds 0.85 electrons, and the two across it 0.72 each on average. These counts move charge from anions to cations, so they compare only between sites with like neighbours, and to about 0.03 electron. In our tests such counts followed large changes of a gradient, but not always those of about 10%.", "At Zn and Ga, a coarser mesh of k-points may change the gradient by up to a quarter, or by 0.04 × 10²¹ V/m² where it is small."]}, "run_times": {"this_property": ["r²SCAN single point with electric field gradients (12 atoms, 1,452 k-points): 9 s on 16 vCPUs (AMD EPYC).", "r²SCAN single point with electric field gradients (12 atoms, 578 k-points): 12 s on 4 vCPUs (AMD EPYC).", "r²SCAN single point (12 atoms, 578 k-points): 19 s on 4 vCPUs (AMD EPYC).", "Together these used 4.5 vCPU-minutes."]}}